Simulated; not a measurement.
{"formula": "Sr2CaSiO", "space_group": "P4/mmm", "property": "orbital make-up of the electronic states", "method": {"name": "r²SCAN, with Löwdin's projections of the states", "program": "our DFT code", "known_error": "In our tests on 61 crystals, our DFT code and VASP agreed within 0.05 eV on a centre and 1 point on a share nine times in ten, but another choice of orbitals often changes a share by 10 to 60% of itself, and typically moves a centre by 0.1 eV, or by 0.3 for an early metal's d and 0.7 for a metal's p."}, "notes": ["Our DFT code projects the states on free atoms' orbitals, made orthogonal by Löwdin's method, and our own script averages over energy, so counts and shares are approximate.", "A shell's centre is the mean energy of the middle 80% of its filled states, over all its element's atoms, and its marks are the means around their 10% and 90% points. Its count includes its share of the bonds, so a formally empty shell has one too.", "What a shell has below the lowest energy that is counted, as in the 2s bands of N, O and F, is left out, so its count can be short.", "Energies are from the Fermi level, and states are counted down to −12 eV. A shell may have gaps between its marks, so its centre is a mean and needn't be a level. Weight in a distant band can pull a mark far out, and the centre too.", "Densities of states are of both spins, and are converged to about 5%, except beside narrow peaks and in dips. Those at the Fermi level are averaged over about 0.1 eV, so beside a steep edge they take in its tail.", "The rest of the states lies in shells that aren't named, such as most elements' outer s, or in no orbital, as between the atoms. Most metals' empty p shells aren't projected on, so their neighbours' counts and shares take in part of that weight.", "The empty d shells of Sr and Ca are projected on for the shares, and not for the counts.", "The d shells of Sr and Ca are wide enough to take in part of the neighbours' states, so their weight at the Fermi level can be too high."], "caution": "The crystal's structure or ground state is in some doubt; see the notes after the results.", "structure": {"cell": {"a": 5.007, "c": 4.779}, "sites": [["Sr", "2e", 0, 0.5, 0.5], ["Ca", "1a", 0, 0, 0], ["Si", "1c", 0.5, 0.5, 0], ["O", "1b", 0, 0, 0.5]], "relaxed_in": "r²SCAN", "starting_structure": "a calculated one from the Alexandria database"}, "values": {"filled_shells": {"Si 3p": {"electrons_per_atom": 4.4, "centre_eV": -1.54, "lower_mark_eV": -2.3, "upper_mark_eV": -0.9}, "O 2p": {"electrons_per_atom": 5.4, "centre_eV": -4.94, "lower_mark_eV": -5.5, "upper_mark_eV": -4.3}}, "states_at_the_fermi_level_per_eV_per_atom": 0.009, "mean_states_per_eV_per_atom_in_ranges_from_the_fermi_level": {"−1.5 to 0 eV": 0.38, "−0.3 to 0 eV": 0.01, "0 to 0.3 eV": 0.021, "0 to 1.5 eV": 0.33}, "shares_at_the_fermi_level_percent": {"Sr 4d": 38, "Si 3p": 32, "Ca 3d": 21, "the rest": 8}, "states_at_the_fermi_level_per_eV_per_atom_of_its_element": {"Sr 4d": 0.009, "Ca 3d": 0.01, "Si 3p": 0.014, "O 2p": 0.0}}, "ground_state": {"method": "r²SCAN", "program": "our DFT code", "energy_above_hull_meV_per_atom": 60, "magnetic_order": "none"}, "notes_on_the_results": {"notes": ["Within 1.5 eV of the Fermi level the density of states, per eV and atom and averaged over about 0.1 eV, is highest (1.01) at −1.30 eV. It stays above half of that from −1.93 to −0.93 eV, which reaches beyond those 1.5 eV. Within 1.5 eV of the Fermi level it is lowest (0.005) at −0.05 eV.", "The remaining notes are on the crystal's structure and ground state.", "The ground state's bands, in r²SCAN, touch or overlap only slightly, and that functional can close a real gap."]}, "run_times": {"this_property": ["Our DFT code, r²SCAN single point with density of states, 2 runs (5 atoms, 6×6×6 k-mesh, 2,366-point k-mesh for the density of states): 33 to 34 s each on 4 vCPUs (Intel Xeon).", "Of these, the runs added for the analysis of the shells (methods run: r²SCAN) used 2.2 vCPU-minutes.", "Of these, the runs added for the analysis of the Fermi level (methods run: r²SCAN) used 2.3 vCPU-minutes.", "A calculation may also rest on runs that weren't added for it."]}}